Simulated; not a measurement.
{"material": "amorphous SiO₂/largely crystalline HfO₂ with an oxide layer of 75% Sn and 25% Ge", "family": "dipole layers between amorphous silica and largely crystalline hafnia", "design": {"dopant": "Sn", "codopant": "Ge", "share": 25}, "added_cations_1e14_per_cm2": {"Ge": 1.81, "Sn": 5.44}, "method": "Learned potentials made this structure. NEP89 quenched the two films, and PET-MAD relaxed them, and then, with every mass set to 25 u, melted the middle of the stack at 5000 K, held it at 3200 K for 4.5 ps, cooled it to 1400 K in 9 ps and then to 100 K, and relaxed it. r²SCAN at 500 eV (PAW, Γ point, dipole correction) then relaxed it for up to 12 steps, towards 0.12 eV/Å. Atoms tagged 0 stayed where the potentials put them, and those tagged 2 moved as one body. The undoped stacks' and crystalline oxides' values were calculated beforehand in the DFT code, with the same PAW files. A threshold shift is the vacuum step of a blank, which is the same stack with a layer of HfO₂, less this stack's.", "check_against_measurements": "This method missed its check: for six elements, differences between mean shifts were 0.32 V off, where 0.25 was allowed and predicting no change gives 0.44. That supports a large change's direction, and not its size. The other quantities are unchecked. No measured shift was compared for Ge. No measured shift was compared for Sn.", "limits": "There is no silicon channel, gate metal or fixed charge, and the layer was put at the interface by hand. The potentials have no explicit long-range electrostatics. PET-MAD's energies favour large dipoles more than r²SCAN's do, so it probably exaggerates differences between layers. The slab's free faces can set its gap. The melt's height is fixed by an assumed volume for each oxide, which the added thickness mostly repeats.", "note": "This is one small glass. Its step scatters from glass to glass by 0.6 to 1.2 V, depending on the layer, so only the mean of many is a prediction. A state's shares are as the DFT code divides it among the atoms, and another division would give other shares.", "zero_of_the_shifts": "The blank only adds HfO₂ to HfO₂, which should shift nothing, yet its vacuum step lies 0.26 ± 0.05 V from that of the stack with no layer, for an unknown cause. So the zero of these shifts is unsure by about that much, and those from the blank were mostly more negative than the measured ones.", "threshold_shift_of_all_cells_V": {"mean": 0.03, "standard_error": 0.074, "cells": 123, "mean_from_the_stack_with_no_layer": 0.295}, "r2SCAN": {"vacuum_step_hafnia_less_silica_eV": -2.087, "slab_gap_eV": 3.145, "highest_filled_state_shares": {"Si": 0.0, "O": 0.94, "Hf": 0.06, "Sn": 0.0, "Ge": 0.0}, "lowest_empty_state_shares": {"Si": 0.01, "O": 0.58, "Hf": 0.1, "Sn": 0.3, "Ge": 0.01}, "threshold_shift_V": 0.065, "largest_force_left_eV_per_angstrom": 0.04, "dopants": {"Ge": {"effective_coordination_number": 3.98, "oxygen_bond_angstrom": 1.738, "share_of_its_oxygens_on_Si": 0.5, "share_of_its_oxygens_on_Hf": 0.25}, "Sn": {"effective_coordination_number": 5.08, "oxygen_bond_angstrom": 2.04, "share_of_its_oxygens_on_Si": 0.2, "share_of_its_oxygens_on_Hf": 0.64}}, "Si_O_Si_bridges": 42, "oxygens_on_one_Si": 12, "O_O_bonds": 0}, "structure_from_the_learned_potentials": {"cell_angstrom": [10.5, 10.5, 30.0], "elements": "Si O Si O Si O Si Si O O O Si O Si O O O Si O O O O Si O Si O O O O Si O O O O O O Si Si Si Si Si O O O O O Si O O O O O O O O O Si O O O Si Si O O O Si O Si O O Si Si O O Hf Hf O O Hf O Hf O O O O Hf Hf O Hf O Hf O O Hf O O O O O Hf O Hf O O O O Hf O O O O Hf O O Hf O O Hf Hf O O Hf O Hf Hf O Hf O O O Hf O O O Hf O O O O O O Hf Hf O O Sn O O O O O Sn O O Ge O O O Sn Ge Sn Sn O O O Sn O O", "tags": "010100001111110111111101100110010010111010000111100000100001010011010010121221122121122112221112211121211111221211112211122212121221221222121222111111111111111111111111", "positions_angstrom": [[3.743, 9.258, 7.578], [5.034, 4.267, 10.957], [0.996, 9.025, 6.737], [3.085, 2.768, 13.055], [5.669, 6.847, 7.744], [3.729, 0.395, 7.792], [1.188, 6.043, 6.418], [9.689, 3.949, 6.186], [9.563, 9.709, 15.55], [2.224, 8.01, 12.711], [7.959, 7.942, 10.91], [8.742, 1.153, 9.609], [1.38, 7.212, 10.41], [2.175, 3.621, 11.982], [6.398, 7.084, 9.17], [8.435, 6.064, 14.313], [4.673, 1.653, 11.307], [9.654, 5.462, 13.469], [0.117, 4.468, 10.197], [8.939, 10.287, 10.424], [5.83, 5.154, 13.377], [0.734, 2.884, 12.061], [3.985, 4.706, 6.539], [9.093, 9.067, 12.824], [4.019, 1.441, 12.792], [5.349, 4.508, 5.613], [6.988, 3.467, 7.447], [8.995, 2.384, 10.628], [3.312, 10.494, 12.783], [10.188, 5.199, 8.852], [9.614, 4.097, 7.813], [0.925, 10.31, 13.446], [8.946, 6.193, 9.136], [3.477, 3.138, 6.777], [2.184, 5.254, 12.18], [4.702, 2.614, 8.859], [6.293, 4.508, 11.949], [8.218, 9.841, 16.415], [4.327, 2.945, 10.371], [4.295, 1.884, 7.474], [9.943, 3.486, 11.308], [2.595, 9.152, 6.429], [4.532, 5.652, 7.789], [8.241, 4.316, 5.481], [0.747, 9.041, 8.348], [2.747, 3.271, 10.496], [1.478, 6.73, 11.992], [6.867, 10.228, 12.001], [0.014, 6.598, 12.679], [8.18, 1.117, 6.442], [0.695, 7.567, 6.07], [9.844, 1.242, 8.452], [0.072, 10.287, 6.249], [0.232, 5.026, 5.6], [1.627, 9.741, 10.842], [2.716, 5.594, 6.014], [6.854, 4.629, 6.295], [5.634, 1.477, 6.662], [7.288, 1.22, 8.853], [0.038, 1.749, 16.847], [9.772, 1.103, 6.8], [8.174, 9.381, 11.535], [5.046, 8.304, 7.242], [3.22, 8.6, 8.971], [7.246, 5.466, 11.063], [7.666, 6.632, 10.051], [6.85, 6.189, 6.805], [1.712, 8.634, 9.636], [0.929, 5.877, 8.028], [10.278, 2.436, 6.002], [2.001, 9.616, 12.44], [7.044, 1.832, 7.357], [4.453, 8.228, 17.03], [3.09, 3.081, 22.507], [6.344, 1.379, 18.11], [1.841, 6.573, 24.093], [5.944, 4.828, 24.517], [7.909, 3.396, 15.307], [6.341, 7.994, 17.453], [0.695, 4.824, 24.519], [1.842, 3.075, 24.093], [4.725, 3.075, 18.691], [8.34, 3.075, 22.507], [5.717, 9.85, 18.658], [2.69, 1.389, 18.05], [9.753, 8.323, 22.989], [7.092, 3.076, 24.093], [1.741, 3.601, 19.18], [3.335, 2.847, 20.37], [0.697, 8.324, 24.513], [4.504, 8.327, 22.989], [5.619, 10.077, 22.703], [9.69, 3.144, 18.908], [3.776, 2.759, 16.829], [10.484, 8.471, 20.87], [0.697, 1.326, 24.516], [8.338, 6.579, 22.506], [9.614, 1.468, 20.959], [9.479, 4.794, 20.868], [3.557, 10.028, 17.844], [3.138, 4.829, 24.465], [7.741, 6.289, 20.492], [0.367, 6.572, 22.703], [6.908, 4.476, 20.185], [3.541, 6.06, 18.315], [0.362, 10.24, 19.017], [6.295, 9.76, 20.629], [2.808, 9.028, 19.516], [0.369, 3.076, 22.703], [3.088, 10.075, 22.505], [4.805, 1.01, 16.811], [9.754, 4.824, 22.99], [7.335, 3.192, 18.032], [4.15, 4.777, 20.828], [1.509, 9.92, 20.742], [7.638, 8.392, 20.382], [8.389, 1.329, 24.465], [1.84, 10.074, 24.09], [9.948, 8.373, 18.946], [4.486, 1.299, 20.894], [1.778, 1.383, 20.529], [9.754, 1.326, 22.989], [5.946, 1.326, 24.518], [7.09, 6.576, 24.092], [8.336, 2.847, 20.401], [3.139, 8.326, 24.463], [3.512, 6.599, 20.255], [3.138, 1.328, 24.458], [4.805, 8.332, 20.948], [8.386, 4.827, 24.461], [4.504, 4.827, 22.99], [7.061, 1.179, 19.992], [8.389, 8.326, 24.465], [8.338, 10.077, 22.508], [0.308, 5.165, 19.21], [5.618, 3.076, 22.704], [3.089, 6.576, 22.506], [5.947, 8.329, 24.516], [9.066, 6.48, 19.065], [0.365, 10.075, 22.703], [5.24, 4.114, 16.373], [4.506, 1.326, 22.987], [7.092, 10.076, 24.094], [5.618, 6.578, 22.702], [6.769, 6.124, 16.739], [2.53, 7.32, 17.083], [2.242, 3.451, 15.907], [8.827, 1.216, 13.79], [7.859, 0.865, 16.914], [6.96, 3.079, 12.233], [5.212, 1.437, 13.904], [9.072, 3.028, 16.833], [10.433, 4.696, 17.066], [6.076, 6.621, 19.141], [1.136, 4.77, 15.748], [6.884, 9.126, 15.859], [0.164, 4.535, 14.357], [8.374, 8.926, 17.784], [0.762, 1.757, 18.719], [9.769, 10.236, 13.898], [5.913, 4.769, 18.273], [7.0, 1.366, 13.083], [2.17, 9.249, 16.762], [9.157, 4.386, 12.367], [2.052, 6.232, 15.549], [6.855, 5.039, 15.046], [1.638, 6.102, 20.301], [0.761, 7.134, 18.087]]}, "structure_after_r2SCAN": {"cell_angstrom": [10.5, 10.5, 30.0], "elements": "Si O Si O Si O Si Si O O O Si O Si O O O Si O O O O Si O Si O O O O Si O O O O O O Si Si Si Si Si O O O O O Si O O O O O O O O O Si O O O Si Si O O O Si O Si O O Si Si O O Hf Hf O O Hf O Hf O O O O Hf Hf O Hf O Hf O O Hf O O O O O Hf O Hf O O O O Hf O O O O Hf O O Hf O O Hf Hf O O Hf O Hf Hf O Hf O O O Hf O O O Hf O O O O O O Hf Hf O O Sn O O O O O Sn O O Ge O O O Sn Ge Sn Sn O O O Sn O O", "tags": "010100001111110111111101100110010010111010000111100000100001010011010010121221122121122112221112211121211111221211112211122212121221221222121222111111111111111111111111", "positions_angstrom": [[3.743, 9.258, 7.578], [5.061, 4.268, 10.992], [0.996, 9.025, 6.737], [3.119, 2.795, 13.038], [5.669, 6.847, 7.744], [3.729, 0.395, 7.792], [1.188, 6.043, 6.418], [9.689, 3.949, 6.186], [9.787, 9.826, 15.535], [2.236, 8.051, 12.693], [7.965, 7.921, 10.937], [8.743, 1.154, 9.611], [1.392, 7.234, 10.396], [2.204, 3.652, 11.97], [6.398, 7.084, 9.17], [8.549, 6.129, 14.328], [4.692, 1.663, 11.294], [9.744, 5.487, 13.478], [0.102, 4.478, 10.21], [8.921, 10.28, 10.419], [5.946, 5.136, 13.412], [0.77, 2.907, 12.067], [3.985, 4.706, 6.539], [9.139, 9.09, 12.82], [4.041, 1.463, 12.778], [5.349, 4.508, 5.613], [6.988, 3.467, 7.447], [9.026, 2.364, 10.655], [3.36, 10.504, 12.764], [10.188, 5.199, 8.852], [9.614, 4.097, 7.813], [0.962, 10.408, 13.354], [8.946, 6.193, 9.136], [3.477, 3.138, 6.777], [2.227, 5.287, 12.164], [4.702, 2.614, 8.859], [6.343, 4.497, 11.961], [8.48, 9.997, 16.446], [4.347, 2.965, 10.368], [4.295, 1.884, 7.474], [9.959, 3.488, 11.331], [2.595, 9.152, 6.429], [4.532, 5.652, 7.789], [8.241, 4.316, 5.481], [0.747, 9.041, 8.348], [2.769, 3.296, 10.487], [1.514, 6.76, 11.968], [6.874, 10.193, 12.023], [0.048, 6.616, 12.634], [8.18, 1.117, 6.442], [0.695, 7.567, 6.07], [9.844, 1.242, 8.452], [0.072, 10.287, 6.249], [0.232, 5.026, 5.6], [1.658, 9.776, 10.809], [2.716, 5.594, 6.014], [6.854, 4.629, 6.295], [5.634, 1.477, 6.662], [7.288, 1.22, 8.853], [0.286, 1.898, 16.862], [9.772, 1.103, 6.8], [8.187, 9.365, 11.541], [5.046, 8.304, 7.242], [3.22, 8.6, 8.971], [7.287, 5.437, 11.051], [7.67, 6.627, 10.051], [6.85, 6.189, 6.805], [1.719, 8.649, 9.625], [0.929, 5.877, 8.028], [10.278, 2.436, 6.002], [2.037, 9.654, 12.399], [7.044, 1.832, 7.357], [4.736, 8.34, 17.061], [3.4, 3.241, 22.519], [6.595, 1.539, 18.13], [2.151, 6.733, 24.105], [6.254, 4.987, 24.529], [8.133, 3.506, 15.348], [6.633, 8.124, 17.463], [1.004, 4.984, 24.532], [2.152, 3.235, 24.105], [4.984, 3.209, 18.704], [8.649, 3.234, 22.52], [5.974, 10.005, 18.673], [2.932, 1.498, 18.024], [10.063, 8.483, 23.001], [7.401, 3.236, 24.106], [2.05, 3.743, 19.14], [3.619, 3.01, 20.39], [1.007, 8.484, 24.526], [4.814, 8.487, 23.001], [5.928, 10.237, 22.716], [9.971, 3.308, 18.924], [3.991, 2.891, 16.848], [10.792, 8.633, 20.86], [1.006, 1.486, 24.528], [8.648, 6.738, 22.519], [9.914, 1.624, 20.966], [9.778, 4.951, 20.88], [3.834, 10.147, 17.832], [3.447, 4.989, 24.477], [8.044, 6.458, 20.503], [0.677, 6.732, 22.716], [7.208, 4.644, 20.188], [3.836, 6.164, 18.32], [0.654, 10.403, 19.025], [6.566, 9.926, 20.636], [3.082, 9.187, 19.533], [0.679, 3.236, 22.715], [3.398, 10.235, 22.518], [5.071, 1.164, 16.826], [10.064, 4.983, 23.002], [7.59, 3.351, 18.056], [4.454, 4.935, 20.839], [1.8, 10.092, 20.763], [7.896, 8.544, 20.4], [8.698, 1.489, 24.477], [2.15, 10.234, 24.102], [10.279, 8.531, 18.925], [4.778, 1.468, 20.905], [2.075, 1.55, 20.534], [10.064, 1.486, 23.002], [6.256, 1.485, 24.531], [7.4, 6.736, 24.104], [8.624, 2.995, 20.418], [3.448, 8.486, 24.476], [3.801, 6.752, 20.263], [3.448, 1.487, 24.47], [5.085, 8.488, 20.964], [8.695, 4.987, 24.474], [4.814, 4.987, 23.002], [7.344, 1.337, 20.007], [8.699, 8.486, 24.477], [8.648, 10.237, 22.52], [0.592, 5.32, 19.211], [5.927, 3.236, 22.717], [3.398, 6.736, 22.519], [6.256, 8.488, 24.528], [9.37, 6.654, 19.079], [0.675, 10.234, 22.716], [5.472, 4.234, 16.401], [4.816, 1.486, 23.0], [7.402, 10.236, 24.106], [5.927, 6.738, 22.714], [6.981, 6.249, 16.75], [2.836, 7.423, 17.061], [2.492, 3.618, 15.889], [8.814, 1.224, 13.814], [8.137, 1.012, 16.974], [6.999, 3.053, 12.21], [5.229, 1.464, 13.9], [9.322, 3.174, 16.85], [10.686, 4.847, 17.064], [6.358, 6.774, 19.175], [1.355, 4.912, 15.715], [7.134, 9.295, 15.897], [0.328, 4.638, 14.367], [8.664, 9.065, 17.8], [1.031, 1.914, 18.722], [9.826, 10.29, 13.851], [6.158, 4.923, 18.308], [7.005, 1.346, 13.061], [2.459, 9.35, 16.753], [9.204, 4.368, 12.439], [2.273, 6.375, 15.526], [7.001, 5.097, 15.069], [1.938, 6.217, 20.315], [1.085, 7.262, 18.104]]}, "run_times": ["melt and quench of 2 cells with the learned potential PET-MAD, 64 runs (168 atoms): 3,478 to 8,667 s each on 4 vCPUs (AMD EPYC).", "r²SCAN relaxation, 128 runs (168 atoms): 98 to 833 s each on 16 vCPUs (AMD EPYC, Intel Xeon).", "HSE06 single point, 4 runs (168 atoms): 520 to 907 s each on 16 vCPUs (AMD EPYC, Intel Xeon)."]}